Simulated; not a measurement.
{"formula": "C7H6N4Zn", "space_group": "C2/c", "property": "refractive index and optical absorption", "method": {"name": "r²SCAN+rVV10 by independent particles, moved to HSE06's gap, without excitons, local fields, phonons or spin–orbit coupling", "program": "dft", "known_error": "In our tests on 54 crystals with direct gaps over 1.2 eV, it missed the refractive index measured below the gap by 3% on average, while Abbe numbers were about a quarter too high, and absorption near the edge was often only half the measured."}, "notes": ["Local fields would lower the index and the absorption most for light polarised perpendicular to its layers. In our tests on four layered semiconductors, that index less the one within the layers was 0.2 to 0.6 too high, so a large birefringence may be half the real one, and a small one many times too small or of the wrong sign.", "Coordinates of k are in the reciprocal axes of the conventional cell.", "The remaining notes are on the crystal's structure and ground state.", "The gap in r²SCAN+rVV10 is typically 20 to 30% too narrow, by our tests."], "structure": {"cell": {"a": 9.575, "b": 14.187, "c": 7.054, "beta": 118.6}, "sites": [["Zn", "4e", 0, 0.0217, 0.25], ["C", "4e", 0, 0.7179, 0.25], ["C", "8f", 0.1469, 0.3407, 0.8223], ["C", "8f", 0.2166, 0.4009, 0.9999], ["C", "8f", 0.2445, 0.3495, 0.7278], ["N", "8f", 0.1353, 0.0904, 0.1579], ["N", "8f", 0.1538, 0.0582, 0.9901], ["H", "8f", 0.0128, 0.2358, 0.8813], ["H", "8f", 0.1804, 0.4171, 0.12], ["H", "8f", 0.2337, 0.317, 0.5827]], "relaxed_in": "r²SCAN+rVV10", "starting_structure": "a measured one from the Crystallography Open Database"}, "values": {"refractive_index_at_long_wavelengths": 1.67, "electronic_permittivity": 2.78, "refractive_index_at_589_nm": 1.7, "refractive_index_at_589_nm_by_polarisation": {"along b": 1.62, "at 55° from c": 1.66, "at 27° from a": 1.81}, "birefringence_at_long_wavelengths": 0.174, "birefringence_at_589_nm": 0.19, "abbe_number": 32, "onset_of_direct_absorption_at_1_per_μm_eV": 5.43, "onset_above_band_gap_eV": 0.24, "onset_of_direct_absorption_at_10_per_μm_eV": 5.7, "direct_absorption_at_589_nm_per_μm": 0, "efficiency_of_an_ideal_solar_cell_0.5_μm_thick_by_direct_absorption_percent": 0.0}, "ground_state": {"method": "r²SCAN+rVV10", "program": "dft", "energy_above_hull_meV_per_atom": 208, "magnetic_order": "none"}, "notes_on_the_results": {"notes": ["Every transition is moved up by 0.83 eV, which makes the least direct gap 5.21 eV, as in HSE06. The band gap in HSE06 is 5.19 eV, and without phonons nothing is absorbed between the two.", "The transition across r²SCAN+rVV10's least direct gap, at the zone-boundary point k = (0, 1, 0), is forbidden or nearly so: its Kane energy 2|p|²/m is under 0.01 eV. The first transition at that point whose mean Kane energy is 1 eV or more lies 0.86 eV higher.", "Some polarisation reaches 1 per μm at 5.39 eV, and at 5.59 eV all of them do, a spread of 0.21 eV. The first polarisation lies at 26° from c and the last at 57° from a, 88° apart.", "Up to 12 eV, the mean ε₂, smoothed, has peaks of 4.0 at 6.2 eV and 2.1 at 8.2 eV.", "The onsets share the error of HSE06's gap. In our tests on crystals other than halides to which it gave 4 to 6 eV, HSE06 missed 14 measured band gaps by 0.4 eV on average, nearly always too narrow, and 28 edges of absorption by as much, either way."]}, "run_times": {"this_property": ["HSE06 single point with band energies (36 atoms, 16 k-points, bands at 3 k-points): 26 s on 16 vCPUs (AMD EPYC).", "r²SCAN+rVV10 single point with independent-particle optics, 2 runs (36 atoms, 45 k-points): 20 s (1 k-point for the optics, 58 empty bands) and 2.4 min (96 empty bands) on 16 vCPUs (AMD EPYC).", "Together these used 50 vCPU-minutes."]}}